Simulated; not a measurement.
{"material": "amorphous SiO₂/largely crystalline HfO₂ with an oxide layer of 75% V and 25% La", "family": "dipole layers between amorphous silica and largely crystalline hafnia", "design": {"dopant": "La", "codopant": "V", "share": 75}, "added_cations_1e14_per_cm2": {"La": 1.81, "V": 5.44}, "method": "Learned potentials made this structure. NEP89 quenched the two films, and PET-MAD relaxed them, and then, with every mass set to 25 u, melted the middle of the stack at 5000 K, held it at 3200 K for 4.5 ps, cooled it to 1400 K in 9 ps and then to 100 K, and relaxed it. r²SCAN at 500 eV (PAW, Γ point, dipole correction) then relaxed it for up to 12 steps, towards 0.12 eV/Å. Atoms tagged 0 stayed where the potentials put them, and those tagged 2 moved as one body. The undoped stacks' and crystalline oxides' values were calculated beforehand in the DFT code, with the same PAW files. A threshold shift is the vacuum step of a blank, which is the same stack with a layer of HfO₂, less this stack's.", "check_against_measurements": "This method missed its check: for six elements, differences between mean shifts were 0.32 V off, where 0.25 was allowed and predicting no change gives 0.44. That supports a large change's direction, and not its size. The other quantities are unchecked. No measured shift was compared for V.", "limits": "There is no silicon channel, gate metal or fixed charge, and the layer was put at the interface by hand. The potentials have no explicit long-range electrostatics. PET-MAD's energies favour large dipoles more than r²SCAN's do, so it probably exaggerates differences between layers. The slab's free faces can set its gap. The melt's height is fixed by an assumed volume for each oxide, which the added thickness mostly repeats.", "note": "This is one small glass. Its step scatters from glass to glass by 0.6 to 1.2 V, depending on the layer, so only the mean of many is a prediction. A state's shares are as the DFT code divides it among the atoms, and another division would give other shares.", "zero_of_the_shifts": "The blank only adds HfO₂ to HfO₂, which should shift nothing, yet its vacuum step lies 0.26 ± 0.05 V from that of the stack with no layer, for an unknown cause. So the zero of these shifts is unsure by about that much, and those from the blank were mostly more negative than the measured ones.", "threshold_shift_of_all_cells_V": {"mean": -0.343, "standard_error": 0.073, "cells": 127, "mean_from_the_stack_with_no_layer": -0.077}, "r2SCAN": {"vacuum_step_hafnia_less_silica_eV": -1.319, "slab_gap_eV": 2.07, "highest_filled_state_shares": {"Si": 0.01, "O": 0.94, "Hf": 0.04, "V": 0.01, "La": 0.0}, "lowest_empty_state_shares": {"Si": 0.02, "O": 0.25, "Hf": 0.0, "V": 0.72, "La": 0.0}, "threshold_shift_V": -0.985, "largest_force_left_eV_per_angstrom": 0.105, "dopants": {"La": {"effective_coordination_number": 4.3, "oxygen_bond_angstrom": 2.319, "share_of_its_oxygens_on_Si": 0.88, "share_of_its_oxygens_on_Hf": 0.0}, "V": {"effective_coordination_number": 3.79, "oxygen_bond_angstrom": 1.717, "share_of_its_oxygens_on_Si": 0.43, "share_of_its_oxygens_on_Hf": 0.35}}, "Si_O_Si_bridges": 37, "oxygens_on_one_Si": 22, "O_O_bonds": 0}, "structure_from_the_learned_potentials": {"cell_angstrom": [10.5, 10.5, 30.0], "elements": "Si O Si Si Si O O Si O O Si O O O O O Si O Si O O O O Si O Si Si O O O O Si O O O Si Si Si O O O Si Si Si Si O Si O O O O O O Si O O Si O O O O O O O O O Si O O Si O O Hf Hf O O O O Hf O Hf O O O O O O O Hf O O O O Hf Hf O O O Hf Hf O O Hf Hf O O O Hf O O O O O O O Hf Hf O Hf O O O O O O O O Hf O Hf O Hf Hf O O Hf O Hf O Hf O Hf Hf O O O O O V O O La O O V O V O V O O O V O La O O O V O", "tags": "00010100000110000111010101100011010000111011011010101100001101001110101121222121112211121121222212212221221122112221221111221112121121122122111111111111111111111111111111", "positions_angstrom": [[4.517, 4.554, 6.266], [3.075, 4.313, 6.96], [4.161, 9.939, 6.283], [7.188, 5.528, 13.562], [8.043, 7.101, 6.349], [4.395, 0.5, 10.244], [4.951, 3.144, 5.61], [3.866, 0.668, 8.764], [1.1, 3.578, 8.626], [8.564, 9.489, 8.715], [5.426, 1.963, 6.627], [0.159, 7.688, 13.039], [10.145, 8.752, 10.67], [9.339, 2.092, 8.354], [1.422, 2.11, 6.519], [8.844, 5.83, 5.752], [1.598, 0.598, 7.1], [3.576, 6.506, 13.305], [7.695, 0.186, 12.875], [7.685, 7.807, 10.528], [9.036, 8.365, 6.411], [3.836, 6.837, 15.9], [6.899, 2.22, 7.192], [7.472, 6.857, 17.186], [2.257, 0.732, 8.578], [6.386, 6.969, 10.96], [8.611, 9.119, 10.3], [7.51, 6.721, 7.847], [4.508, 1.939, 7.981], [8.569, 0.456, 6.458], [10.141, 5.138, 12.617], [10.003, 6.355, 13.66], [5.689, 4.797, 7.373], [1.523, 9.77, 19.393], [2.621, 10.382, 6.064], [6.006, 6.187, 8.145], [9.541, 4.578, 6.468], [8.461, 1.982, 6.973], [1.836, 4.559, 11.33], [5.739, 6.064, 9.722], [8.489, 5.749, 16.604], [9.264, 9.726, 7.247], [7.946, 2.619, 14.532], [0.098, 9.448, 20.093], [1.624, 3.633, 7.073], [0.072, 5.546, 20.857], [0.636, 8.78, 11.952], [5.227, 0.574, 5.812], [6.737, 5.808, 12.024], [0.638, 4.596, 6.209], [5.887, 5.831, 14.47], [5.017, 7.252, 7.425], [0.488, 10.261, 12.683], [4.611, 6.832, 14.462], [9.304, 4.631, 8.102], [4.519, 5.859, 5.275], [5.155, 7.275, 5.798], [0.322, 10.137, 7.292], [7.679, 4.033, 13.79], [6.113, 0.094, 13.154], [6.736, 7.377, 5.414], [8.141, 9.568, 14.026], [4.384, 8.617, 5.377], [4.37, 9.854, 7.923], [0.162, 4.09, 17.323], [9.932, 3.522, 10.59], [0.434, 3.986, 11.817], [8.979, 3.137, 5.951], [2.453, 0.682, 14.478], [10.008, 3.449, 8.987], [8.319, 1.612, 13.283], [1.843, 5.006, 19.249], [3.588, 2.97, 23.205], [1.914, 6.506, 20.569], [8.831, 1.559, 22.719], [3.59, 1.598, 24.679], [1.84, 4.088, 22.902], [5.166, 2.6, 19.053], [0.089, 2.973, 23.2], [7.162, 2.651, 20.896], [5.349, 1.234, 20.571], [8.776, 4.782, 19.314], [5.336, 1.559, 22.719], [3.586, 6.858, 24.65], [1.937, 2.512, 19.202], [0.05, 0.222, 21.119], [3.481, 7.994, 20.975], [1.843, 9.344, 22.891], [5.29, 6.654, 20.645], [9.259, 0.48, 16.698], [7.088, 4.418, 24.723], [7.182, 3.3, 17.605], [3.585, 4.416, 24.725], [0.091, 8.228, 23.171], [5.336, 5.566, 24.288], [8.836, 4.085, 22.908], [5.263, 8.35, 14.31], [3.594, 9.654, 24.709], [8.841, 0.303, 24.296], [7.05, 9.324, 19.357], [5.336, 4.086, 22.913], [0.09, 4.418, 24.718], [7.091, 8.224, 23.175], [3.503, 3.899, 19.514], [0.087, 6.858, 24.643], [5.334, 6.813, 22.697], [3.633, 2.629, 21.127], [8.719, 6.459, 20.54], [5.345, 9.342, 22.894], [1.84, 6.818, 22.692], [3.149, 7.114, 18.549], [1.196, 1.517, 16.724], [7.085, 1.6, 24.68], [0.092, 9.655, 24.709], [0.09, 1.599, 24.67], [8.748, 1.228, 20.439], [3.592, 8.225, 23.172], [7.085, 6.858, 24.651], [6.875, 4.009, 19.369], [3.557, 5.402, 21.01], [7.422, 0.853, 18.695], [2.149, 8.473, 11.496], [8.832, 6.814, 22.693], [7.095, 9.655, 24.714], [3.614, 4.634, 17.368], [6.994, 5.491, 20.916], [7.016, 0.064, 20.991], [1.84, 5.566, 24.281], [9.155, 9.712, 19.428], [7.085, 2.972, 23.206], [0.009, 2.693, 21.075], [6.146, 1.654, 17.279], [8.838, 5.566, 24.284], [5.228, 10.442, 18.831], [7.177, 7.991, 21.034], [5.343, 0.304, 24.298], [1.844, 1.561, 22.717], [0.155, 3.925, 19.453], [8.84, 9.343, 22.892], [1.844, 0.304, 24.295], [3.587, 0.14, 20.656], [1.863, 1.22, 20.672], [3.627, 9.182, 19.132], [4.024, 1.746, 16.639], [0.263, 6.014, 15.049], [2.528, 1.271, 11.93], [0.135, 8.018, 20.863], [7.961, 7.4, 18.651], [9.932, 1.881, 16.918], [0.585, 2.706, 12.885], [9.288, 2.757, 15.492], [4.218, 9.896, 12.132], [7.412, 8.112, 16.138], [5.18, 5.19, 19.202], [4.216, 6.155, 17.468], [8.115, 10.268, 11.349], [10.24, 5.633, 16.711], [6.703, 2.124, 15.38], [6.685, 9.214, 14.998], [5.996, 6.231, 17.162], [0.219, 6.726, 17.791], [6.118, 10.306, 16.068], [1.436, 1.185, 13.078], [8.405, 6.561, 13.874], [3.141, 6.356, 11.188], [9.676, 2.121, 18.734], [5.136, 7.879, 11.357], [3.009, 9.873, 17.151], [2.715, 0.788, 16.291], [5.4, 8.062, 19.172]]}, "structure_after_r2SCAN": {"cell_angstrom": [10.5, 10.5, 30.0], "elements": "Si O Si Si Si O O Si O O Si O O O O O Si O Si O O O O Si O Si Si O O O O Si O O O Si Si Si O O O Si Si Si Si O Si O O O O O O Si O O Si O O O O O O O O O Si O O Si O O Hf Hf O O O O Hf O Hf O O O O O O O Hf O O O O Hf Hf O O O Hf Hf O O Hf Hf O O O Hf O O O O O O O Hf Hf O Hf O O O O O O O O Hf O Hf O Hf Hf O O Hf O Hf O Hf O Hf Hf O O O O O V O O La O O V O V O V O O O V O La O O O V O", "tags": "00010100000110000111010101100011010000111011011010101100001101001110101121222121112211121121222212212221221122112221221111221112121121122122111111111111111111111111111111", "positions_angstrom": [[4.517, 4.554, 6.266], [3.075, 4.313, 6.96], [4.161, 9.939, 6.283], [6.995, 5.677, 13.574], [8.043, 7.101, 6.349], [4.371, 0.534, 10.252], [4.951, 3.144, 5.61], [3.866, 0.668, 8.764], [1.1, 3.578, 8.626], [8.564, 9.489, 8.715], [5.426, 1.963, 6.627], [0.052, 7.739, 13.048], [10.039, 8.75, 10.681], [9.339, 2.092, 8.354], [1.422, 2.11, 6.519], [8.844, 5.83, 5.752], [1.598, 0.598, 7.1], [3.443, 6.554, 13.311], [7.614, 0.263, 12.865], [7.543, 7.892, 10.536], [9.036, 8.365, 6.411], [3.67, 7.08, 15.887], [6.899, 2.22, 7.192], [7.125, 6.992, 17.126], [2.257, 0.732, 8.578], [6.225, 7.071, 10.932], [8.522, 9.16, 10.305], [7.51, 6.721, 7.847], [4.508, 1.939, 7.981], [8.569, 0.456, 6.458], [9.974, 5.199, 12.608], [9.836, 6.429, 13.639], [5.689, 4.797, 7.373], [1.058, 9.962, 19.307], [2.621, 10.382, 6.064], [6.006, 6.187, 8.145], [9.541, 4.578, 6.468], [8.461, 1.982, 6.973], [1.704, 4.612, 11.369], [5.7, 6.092, 9.708], [8.198, 5.935, 16.536], [9.264, 9.726, 7.247], [7.682, 2.737, 14.457], [-0.369, 9.65, 20.008], [1.624, 3.633, 7.073], [-0.412, 5.757, 20.789], [0.504, 8.841, 11.974], [5.227, 0.574, 5.812], [6.494, 5.96, 12.059], [0.638, 4.596, 6.209], [5.742, 6.001, 14.536], [5.017, 7.252, 7.425], [0.266, 10.32, 12.68], [4.45, 6.978, 14.46], [9.304, 4.631, 8.102], [4.519, 5.859, 5.275], [5.155, 7.275, 5.798], [0.322, 10.137, 7.292], [7.45, 4.164, 13.738], [6.028, 0.111, 13.159], [6.736, 7.377, 5.414], [8.038, 9.731, 14.089], [4.384, 8.617, 5.377], [4.37, 9.854, 7.923], [-0.204, 4.263, 17.289], [9.866, 3.548, 10.579], [0.295, 4.05, 11.838], [8.979, 3.137, 5.951], [2.299, 0.753, 14.366], [10.008, 3.449, 8.987], [8.125, 1.75, 13.212], [1.367, 5.197, 19.201], [3.094, 3.191, 23.121], [1.429, 6.717, 20.488], [8.337, 1.78, 22.636], [3.096, 1.819, 24.595], [1.346, 4.309, 22.819], [4.707, 2.815, 18.97], [-0.405, 3.194, 23.116], [6.691, 2.874, 20.777], [4.873, 1.452, 20.487], [8.294, 4.981, 19.241], [4.842, 1.78, 22.635], [3.091, 7.078, 24.566], [1.467, 2.697, 19.131], [-0.419, 0.42, 21.041], [3.009, 8.21, 20.887], [1.349, 9.566, 22.807], [4.8, 6.876, 20.572], [9.07, 0.561, 16.667], [6.594, 4.639, 24.64], [6.723, 3.519, 17.496], [3.09, 4.636, 24.641], [-0.403, 8.449, 23.087], [4.842, 5.787, 24.205], [8.342, 4.306, 22.824], [5.048, 8.496, 14.184], [3.1, 9.875, 24.625], [8.347, 0.524, 24.213], [6.593, 9.529, 19.258], [4.842, 4.307, 22.829], [-0.404, 4.639, 24.634], [6.597, 8.445, 23.091], [3.016, 4.095, 19.444], [-0.407, 7.079, 24.559], [4.84, 7.034, 22.613], [3.148, 2.833, 21.047], [8.239, 6.667, 20.464], [4.851, 9.563, 22.81], [1.346, 7.038, 22.609], [2.706, 7.306, 18.471], [0.93, 1.744, 16.565], [6.591, 1.821, 24.597], [-0.402, 9.876, 24.625], [-0.404, 1.82, 24.586], [8.278, 1.432, 20.356], [3.098, 8.446, 23.089], [6.591, 7.079, 24.568], [6.379, 4.246, 19.248], [3.066, 5.613, 20.95], [7.014, 1.034, 18.558], [2.031, 8.583, 11.547], [8.338, 7.035, 22.61], [6.601, 9.876, 24.63], [3.163, 4.879, 17.3], [6.498, 5.708, 20.815], [6.547, 0.288, 20.886], [1.346, 5.787, 24.198], [8.684, 9.918, 19.364], [6.591, 3.193, 23.122], [-0.488, 2.894, 20.993], [5.775, 1.854, 17.158], [8.344, 5.787, 24.2], [4.787, 10.648, 18.777], [6.68, 8.207, 20.944], [4.849, 0.525, 24.214], [1.35, 1.782, 22.634], [-0.33, 4.136, 19.394], [8.346, 9.564, 22.808], [1.349, 0.525, 24.211], [3.116, 0.347, 20.563], [1.392, 1.414, 20.599], [3.18, 9.391, 19.046], [3.709, 1.925, 16.516], [0.058, 6.108, 15.049], [2.278, 1.272, 11.787], [-0.346, 8.228, 20.789], [7.584, 7.614, 18.576], [9.645, 2.008, 16.875], [0.425, 2.775, 12.909], [8.969, 2.867, 15.48], [4.063, 9.982, 12.146], [7.032, 8.206, 16.038], [4.658, 5.41, 19.151], [3.854, 6.352, 17.473], [8.042, 10.328, 11.346], [9.938, 5.817, 16.685], [6.409, 2.237, 15.256], [6.452, 9.405, 14.907], [5.706, 6.27, 17.22], [-0.139, 6.918, 17.788], [5.853, 10.443, 16.016], [1.246, 1.24, 12.998], [8.246, 6.682, 13.816], [3.0, 6.414, 11.195], [9.264, 2.29, 18.642], [4.947, 7.976, 11.243], [2.628, 10.053, 17.074], [2.407, 0.955, 16.176], [4.945, 8.24, 19.047]]}, "run_times": ["melt and quench of 2 cells with the learned potential PET-MAD, 64 runs (170 atoms): 3,049 to 9,246 s each on 4 vCPUs (AMD EPYC).", "r²SCAN relaxation, 128 runs (170 atoms): 120 to 1,245 s each on 16 vCPUs (AMD EPYC, Intel Xeon).", "HSE06 single point, 4 runs (170 atoms): 857 to 1,393 s each on 16 vCPUs (AMD EPYC, Intel Xeon)."]}